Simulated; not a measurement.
{"formula": "NiCu3", "space_group": "Cmmm", "property": "plasma frequency and Fermi velocity", "method": {"name": "r²SCAN", "program": "The DFT code and BoltzTraP2 26.3.1", "known_error": "In our tests on 28 metals, its plasma frequencies missed the measured ones by 13% in the median and were mostly too high, most of all in the magnets Fe and FeSn, at 1.7 and 2.6 times the measured."}, "notes": ["BoltzTraP2 interpolated the bands from 686 irreducible k-points. The sums over the Fermi surface are at 300 K, without spin–orbit coupling. The plasma frequency is Drude's, unscreened. All electrons are taken to have one mean free path λ, which isn't calculated. Correlations that make electrons heavier are left out."], "values": {"plasma_frequency_eV": 5.93, "rms_fermi_velocity_1e5_m_per_s": 5.7, "resistivity_times_mean_free_path_1e-16_ohm_m2": 8.31, "lowest_plasma_frequency_eV": 5.74, "highest_plasma_frequency_eV": 6.06, "resistivity_times_mean_free_path_along_best_axis_1e-16_ohm_m2": 7.61, "resistivity_times_mean_free_path_along_worst_axis_1e-16_ohm_m2": 8.94}, "structure": {"cell": {"a": 5.038, "b": 7.007, "c": 2.521}, "sites": [["Ni", "2a", 0, 0, 0], ["Cu", "2b", 0.5, 0, 0], ["Cu", "4f", 0.25, 0.25, 0.5]], "relaxed_in": "r²SCAN", "starting_structure": "a calculated one from the Alexandria database"}, "ground_state": {"method": "r²SCAN", "program": "dft", "energy_above_hull_meV_per_atom": 24, "magnetic_order": "none"}, "notes_on_the_results": {"notes": ["The plasma frequency is 6.06 eV along b, 5.99 along c and 5.74 along a, with a root mean square of 5.93.", "The resistivity times λ is 7.61 × 10⁻¹⁶ Ω m² along c, 8.51 along b and 8.94 along a, with a harmonic mean of 8.31."]}, "run_times": {"this_property": ["r²SCAN single point with band energies, 3 runs (4 atoms, 1,024 k-points): from 8 s (bands at 320 k-points) to 16 s (bands at 686 k-points) on 4 vCPUs (AMD EPYC), summing to 37 s.", "BoltzTraP2, band interpolation and Boltzmann transport, 2 runs (4 atoms, 5 bands): 9 s (275 irreducible k-points) and 12 s (686 irreducible k-points) on 4 vCPUs (Intel Xeon).", "Together these used 3.9 vCPU-minutes."]}}